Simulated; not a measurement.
{"material": "amorphous Ga₅₁Si₂₉W₂₀ oxide", "nominal_atomic_percent": {"Ga": 17.32, "O": 66.04, "Si": 9.85, "W": 6.79}, "how_its_cells_were_made": "The learned potential PET-MAD-S 1.6 cooled 6 melts of about 102 atoms (starting temperature 3600 to 4300 K) at 80 to 94 K/ps, with its pressure corrected to DFT's, to 45% of their starting temperature, and then to 300 K in a few ps. VASP, in r²SCAN+rVV10 without spin, then relaxed each glass's atoms and volume at 0 K. Springs kept the hot anions from pairing. So fast a quench leaves more disorder than a real glass has, and the composition may really crystallise or unmix.", "cells": 6, "density": {"method": "The volume that VASP's r²SCAN+rVV10 gave after the learned potential's quench.", "known_error": "It was 4% from the measured density (root mean square) in 45 oxide glasses and dense films.", "g_per_cm3": 4.28}, "thermal_conductivity": {"method": "Calculated by the harmonic theory of Allen and Feldman, in r²SCAN+rVV10 without spin, by our plane-wave PAW DFT code. That relaxed each cell's atoms again at its volume, to 0.003 eV/Å, and found its force constants by perturbation theory, at 500 eV and Γ. They were interpolated to 4×4×4 wavevectors, with the long-ranged forces of the Born charges. A mode's diffusivity sums its couplings to the others by the heat flux, and we gave that sum's delta function a Gaussian's standard deviation of 1.1 to 1.2 meV, which is four spacings of the lower half of the modes. The modes have Bose–Einstein statistics, and the structure is frozen at every temperature. Anharmonicity, the long free paths of sound waves, any electrons' heat and a film's interfaces are left out.", "known_error": "It usually reads low, and it failed its check on films. For about 55 bulk oxide glasses at room temperature, it gave a median 0.8 of the measured value, and 0.65 to 1.1 for eight in ten. About a quarter of those were measured as diffusivities, which we multiplied by our own heat capacities. For 19 oxide and nitride films the median was 0.8 too, but that range was 0.5 to 1.6, and it predicted the changes between one laboratory's films no better than assuming none. In–Zn and In–Ga–Zn oxides read 0.45 to 0.75, and no oxide of Hf or Zr could be checked. Other temperatures are nearly unchecked, and the cold values can be much lower still, as Si₃N₄'s was at 100 K.", "numerical_tests": "In tests on three to fourteen oxide cells each, other k-points, a higher cutoff or HSE06 moved the value at 300 K by under 2%. Twice the atoms moved Al₂O₃'s by 2%, and SiO₂'s by −1 ± 8%. VASP's force constants, with our own sum, agreed within 3% in two cells.", "cautions": ["Some of these results are doubtful; see the notes after them."], "at_300_k_w_per_m_k": 0.519, "its_standard_error_over_the_cells": 0.02, "by_cell_at_300_k_w_per_m_k": {"1": 0.506, "2": 0.511, "3": 0.547, "4": 0.456, "5": 0.514, "6": 0.579}, "thermal_diffusivity_at_300_k_mm2_per_s": 0.268, "by_temperature_w_per_m_k": {"100 K": 0.308, "150 K": 0.396, "200 K": 0.451, "250 K": 0.49, "300 K": 0.519, "400 K": 0.558, "500 K": 0.582, "600 K": 0.598}, "notes_on_the_results": {"cautions": ["In cells 4, 5 and 6, some interpolated modes away from Γ are imaginary, and are left out."]}}, "minimum_thermal_conductivity": {"method": "Cahill and Pohl's formula, for comparison, with the speeds of sound from Voigt's averages of VASP's r²SCAN+rVV10 elastic constants. For those a learned potential proposed how the ions follow a strain.", "known_error": "For about 75 oxides and nitrides, the value at 300 K was a median 1.0 times the measured one, and 0.7 to 1.6 for eight in ten. Such cells' Young's moduli average about a fifth under the measured ones, so the speeds are probably a tenth low.", "longitudinal_and_transverse_speeds_km_per_s": [3.79, 2.19], "at_300_k_w_per_m_k": 0.71, "at_high_temperature_w_per_m_k": 0.76}, "thermodynamics": {"method": "Our harmonic sums over the same r²SCAN+rVV10 modes of our DFT code, at constant volume.", "known_error": "They weren't checked against measurements. They leave out anharmonicity, expansion, the glass transition and the configurational entropy.", "heat_capacity_j_per_g_k": {"100 K": 0.194, "150 K": 0.283, "200 K": 0.353, "250 K": 0.408, "300 K": 0.452, "400 K": 0.515, "500 K": 0.555, "600 K": 0.581}, "vibrational_entropy_at_300_k_j_per_k_and_mole_of_atoms": 18.7, "zero_point_energy_mev_per_atom": 82.3}, "vibrations": {"method": "Our sums over the same harmonic r²SCAN+rVV10 modes and Allen–Feldman diffusivities of our DFT code, with the cells pooled. A participation ratio is 1 where all atoms share a mode's energy equally.", "known_error": "They weren't checked against measurements. In four cells of various glasses, VASP's wavenumbers agreed within about 5 cm⁻¹ (root mean square). So small a cell describes the lowest band poorly, and overstates a localised mode's participation ratio.", "columns": ["per cent of the modes", "their mean diffusivity in mm²/s", "per cent of the conductivity at 300 K", "their mean participation ratio at Γ", "per cent of the infrared intensity at Γ, by the Born charges of every cell"], "by_wavenumber_per_cm": {"0 to 100": [9.8, 0.516, 27.3, 0.27, 0.4], "100 to 200": [16.5, 0.359, 30.7, 0.38, 2.5], "200 to 300": [15.5, 0.263, 19.8, 0.39, 5.7], "300 to 400": [12.7, 0.188, 10.3, 0.33, 7.3], "400 to 500": [9.3, 0.114, 4.0, 0.21, 6.6], "500 to 600": [7.7, 0.101, 2.5, 0.16, 9.0], "600 to 700": [6.0, 0.099, 1.6, 0.13, 9.0], "700 to 800": [4.9, 0.091, 0.9, 0.09, 11.7], "800 to 900": [5.2, 0.157, 1.3, 0.12, 18.2], "900 to 1000": [5.2, 0.156, 1.0, 0.12, 13.4], "1000 to 1100": [5.5, 0.122, 0.6, 0.08, 11.1], "1100 to 1200": [1.6, 0.131, 0.1, 0.05, 4.9]}}, "dielectric_response": {"method": "Perturbation theory in r²SCAN+rVV10 by our DFT code, on a shifted 2×2×2 mesh, with the ions' part from the harmonic modes at Γ. One soft mode can dominate that part in a cell, so these are medians over every cell.", "known_error": "These weren't themselves checked against measurements. In 356 oxide cells both constants were a median 2% above those of a method in VASP, whose static constant erred by about 25% against measured oxides. That one was 1.6 to 1.8 times too high for five of nine films with much La or Zr, and only 0.4 to 0.6 of the four highest measured constants, those of Nb₂O₅, SrTa₂O₆, LaLuO₃ and a bismuth borate.", "electronic_dielectric_constant": 2.87, "static_dielectric_constant": 7.35, "mean_born_charges_e": {"Ga": 2.95, "O": -1.74, "Si": 3.33, "W": 4.54}}, "run_times": ["r²SCAN+rVV10 relaxation, perturbation theory with a field and Allen–Feldman sums in our DFT code, 6 runs (98 to 103 atoms): 568 to 824 s each on 16 vCPUs (AMD EPYC)."]}